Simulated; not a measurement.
{"material": "amorphous SiO₂/largely crystalline HfO₂ with an oxide layer of 75% La and 25% Zr", "family": "dipole layers between amorphous silica and largely crystalline hafnia", "design": {"dopant": "La", "codopant": "Zr", "share": 25}, "added_cations_1e14_per_cm2": {"La": 5.44, "Zr": 1.81}, "method": "Learned potentials made this structure. NEP89 quenched the two films, and PET-MAD relaxed them, and then, with every mass set to 25 u, melted the middle of the stack at 5000 K, held it at 3200 K for 4.5 ps, cooled it to 1400 K in 9 ps and then to 100 K, and relaxed it. r²SCAN at 500 eV (PAW, Γ point, dipole correction) then relaxed it for up to 12 steps, towards 0.12 eV/Å. Atoms tagged 0 stayed where the potentials put them, and those tagged 2 moved as one body. The undoped stacks' and crystalline oxides' values were calculated beforehand in the DFT code, with the same PAW files. A threshold shift is the vacuum step of a blank, which is the same stack with a layer of HfO₂, less this stack's.", "check_against_measurements": "This method missed its check: for six elements, differences between mean shifts were 0.32 V off, where 0.25 was allowed and predicting no change gives 0.44. That supports a large change's direction, and not its size. The other quantities are unchecked. No measured shift was compared for Zr.", "limits": "There is no silicon channel, gate metal or fixed charge, and the layer was put at the interface by hand. The potentials have no explicit long-range electrostatics. PET-MAD's energies favour large dipoles more than r²SCAN's do, so it probably exaggerates differences between layers. The slab's free faces can set its gap. The melt's height is fixed by an assumed volume for each oxide, which the added thickness mostly repeats.", "note": "This is one small glass. Its step scatters from glass to glass by 0.6 to 1.2 V, depending on the layer, so only the mean of many is a prediction. A state's shares are as the DFT code divides it among the atoms, and another division would give other shares.", "zero_of_the_shifts": "The blank only adds HfO₂ to HfO₂, which should shift nothing, yet its vacuum step lies 0.26 ± 0.05 V from that of the stack with no layer, for an unknown cause. So the zero of these shifts is unsure by about that much, and those from the blank were mostly more negative than the measured ones.", "threshold_shift_of_all_cells_V": {"mean": -0.582, "standard_error": 0.071, "cells": 128, "mean_from_the_stack_with_no_layer": -0.317}, "r2SCAN": {"vacuum_step_hafnia_less_silica_eV": -1.645, "slab_gap_eV": 4.241, "highest_filled_state_shares": {"Si": 0.04, "O": 0.94, "Hf": 0.01, "La": 0.02, "Zr": 0.0}, "lowest_empty_state_shares": {"Si": 0.0, "O": 0.41, "Hf": 0.37, "La": 0.2, "Zr": 0.01}, "threshold_shift_V": -0.757, "largest_force_left_eV_per_angstrom": 0.098, "dopants": {"La": {"effective_coordination_number": 5.51, "oxygen_bond_angstrom": 2.445, "share_of_its_oxygens_on_Si": 0.3, "share_of_its_oxygens_on_Hf": 0.8}, "Zr": {"effective_coordination_number": 5.32, "oxygen_bond_angstrom": 2.096, "share_of_its_oxygens_on_Si": 0.17, "share_of_its_oxygens_on_Hf": 0.75}}, "Si_O_Si_bridges": 44, "oxygens_on_one_Si": 9, "O_O_bonds": 0}, "structure_from_the_learned_potentials": {"cell_angstrom": [10.5, 10.5, 29.0], "elements": "Si O O O O O Si Si Si O O Si O O O O Si O Si O O Si Si O O O Si O O Si O O Si Si O Si O Si O O Si Si Si O O O O O Si O O O O O O O O O Si O O O Si O Si O Si O O O Si O Hf Hf Hf O O O O O O O O O O O O Hf Hf Hf O O Hf Hf Hf O Hf Hf O Hf Hf O O O O O Hf O O O Hf Hf O Hf O O O Hf O Hf O O O O O O O O Hf O O O O O O Hf Hf Hf O Hf O O O O O O La Zr O La Zr O La O O O O La O O O O O La La", "tags": "111000101110100101011000000101000111100011001001010100101011011010010101222211222112211111121122212121211122111121112212211112222212212122211122111111111111111111111", "positions_angstrom": [[9.727, 6.541, 10.735], [9.149, 5.388, 9.706], [3.072, 6.555, 13.985], [1.648, 9.165, 5.511], [3.771, 7.743, 5.133], [7.476, 1.032, 5.774], [3.433, 8.932, 10.682], [8.667, 5.42, 8.187], [5.57, 4.344, 12.597], [1.982, 9.567, 10.702], [3.932, 2.248, 10.807], [5.131, 8.196, 5.92], [0.606, 9.772, 12.778], [7.151, 5.95, 8.067], [3.136, 3.356, 7.076], [6.758, 8.884, 12.457], [9.757, 3.975, 6.165], [4.22, 3.487, 13.113], [4.71, 3.02, 7.048], [4.548, 9.923, 10.015], [1.764, 4.331, 9.331], [0.182, 9.459, 6.127], [2.316, 7.725, 5.829], [6.136, 0.165, 7.796], [9.752, 8.157, 5.79], [8.655, 4.036, 7.353], [6.038, 0.501, 6.236], [0.134, 7.869, 10.527], [9.465, 2.635, 5.36], [1.645, 4.743, 10.92], [4.958, 1.707, 6.11], [1.26, 6.576, 5.41], [10.224, 6.617, 5.975], [3.654, 6.633, 12.476], [2.798, 1.238, 12.998], [5.398, 2.495, 10.165], [8.508, 2.751, 15.623], [5.891, 5.716, 7.078], [1.317, 1.88, 8.378], [0.708, 3.971, 6.882], [6.015, 10.301, 9.391], [3.172, 2.546, 12.195], [0.189, 0.71, 8.537], [9.818, 6.382, 7.546], [9.062, 9.524, 11.595], [0.458, 9.828, 7.703], [9.933, 0.17, 5.411], [6.371, 1.203, 10.186], [9.016, 1.282, 6.127], [0.238, 5.425, 11.479], [6.062, 6.858, 5.904], [10.463, 0.304, 10.075], [9.345, 1.273, 7.748], [4.539, 5.926, 7.97], [3.538, 7.594, 9.764], [2.402, 7.455, 7.439], [8.295, 7.094, 11.291], [9.585, 5.311, 5.236], [0.299, 9.495, 11.116], [1.809, 3.395, 11.834], [4.741, 8.423, 7.491], [2.777, 5.767, 11.409], [7.726, 8.661, 11.215], [5.104, 2.772, 8.593], [7.317, 1.682, 15.218], [5.697, 9.625, 5.414], [1.774, 3.389, 7.947], [9.302, 5.11, 13.984], [5.662, 4.224, 6.478], [6.063, 3.646, 11.167], [3.788, 7.325, 8.246], [7.076, 9.126, 9.783], [4.447, 4.436, 23.427], [7.947, 9.689, 23.445], [6.197, 1.772, 22.33], [7.947, 0.657, 22.053], [7.342, 0.143, 15.892], [9.284, 5.589, 16.563], [6.199, 8.395, 23.814], [4.448, 3.184, 21.842], [7.951, 8.438, 21.86], [6.097, 7.319, 20.217], [5.924, 2.174, 15.93], [6.195, 5.584, 23.86], [6.194, 0.338, 23.866], [1.147, 1.519, 17.916], [6.17, 2.222, 20.158], [6.293, 6.013, 18.572], [4.419, 8.519, 19.701], [2.847, 0.272, 17.348], [5.786, 9.837, 19.117], [4.447, 0.656, 22.045], [10.442, 2.371, 16.346], [8.113, 2.673, 19.514], [4.446, 9.691, 23.442], [0.947, 0.658, 22.046], [0.947, 4.438, 23.433], [4.337, 2.943, 19.683], [4.449, 8.436, 21.859], [0.156, 9.029, 16.7], [7.946, 4.436, 23.431], [2.782, 3.686, 18.344], [2.697, 0.341, 23.863], [9.809, 7.173, 20.176], [4.339, 1.665, 17.992], [0.209, 2.077, 14.1], [2.699, 7.026, 22.34], [9.694, 3.144, 23.806], [9.726, 3.348, 18.155], [2.662, 9.528, 19.057], [0.967, 2.898, 19.434], [9.533, 5.677, 18.51], [9.7, 8.397, 23.816], [6.009, 0.585, 17.432], [10.202, 9.471, 18.666], [4.582, 9.819, 16.683], [7.948, 5.912, 22.047], [9.696, 1.775, 22.334], [7.75, 1.092, 18.384], [9.698, 7.028, 22.341], [2.699, 5.585, 23.86], [2.711, 7.141, 20.161], [9.794, 1.922, 20.27], [0.93, 7.206, 17.923], [2.66, 1.992, 20.266], [2.698, 3.145, 23.798], [0.942, 3.184, 21.848], [9.698, 0.34, 23.867], [2.697, 1.774, 22.329], [7.946, 3.185, 21.845], [6.975, 7.329, 14.929], [9.697, 5.585, 23.86], [0.949, 5.909, 22.046], [3.04, 5.765, 16.531], [0.947, 8.435, 21.859], [0.975, 8.292, 19.689], [0.947, 9.691, 23.441], [6.198, 7.027, 22.339], [6.196, 3.143, 23.8], [7.689, 5.555, 15.24], [0.854, 4.965, 19.287], [2.572, 1.427, 15.702], [4.448, 5.91, 22.042], [2.697, 8.397, 23.813], [7.959, 7.18, 18.236], [9.937, 7.966, 15.262], [0.749, 5.928, 15.026], [2.73, 5.72, 18.48], [6.094, 5.426, 16.616], [8.27, 9.34, 14.03], [1.366, 0.472, 14.185], [5.118, 5.891, 12.43], [9.024, 3.137, 12.966], [1.985, 9.358, 16.052], [3.79, 8.224, 12.126], [1.184, 3.839, 15.903], [4.53, 7.257, 18.129], [8.01, 9.07, 19.586], [4.71, 4.876, 19.294], [10.272, 0.289, 15.82], [7.783, 4.7, 19.172], [6.749, 4.306, 13.706], [7.576, 1.397, 13.652], [3.653, 3.428, 16.005], [4.63, 7.491, 15.722]]}, "structure_after_r2SCAN": {"cell_angstrom": [10.5, 10.5, 29.0], "elements": "Si O O O O O Si Si Si O O Si O O O O Si O Si O O Si Si O O O Si O O Si O O Si Si O Si O Si O O Si Si Si O O O O O Si O O O O O O O O O Si O O O Si O Si O Si O O O Si O Hf Hf Hf O O O O O O O O O O O O Hf Hf Hf O O Hf Hf Hf O Hf Hf O Hf Hf O O O O O Hf O O O Hf Hf O Hf O O O Hf O Hf O O O O O O O O Hf O O O O O O Hf Hf Hf O Hf O O O O O O La Zr O La Zr O La O O O O La O O O O O La La", "tags": "111000101110100101011000000101000111100011001001010100101011011010010101222211222112211111121122212121211122111121112212211112222212212122211122111111111111111111111", "positions_angstrom": [[9.747, 6.498, 10.688], [9.172, 5.313, 9.693], [3.038, 6.516, 13.889], [1.648, 9.165, 5.511], [3.771, 7.743, 5.133], [7.476, 1.032, 5.774], [3.438, 8.929, 10.661], [8.667, 5.42, 8.187], [5.573, 4.306, 12.545], [1.974, 9.53, 10.631], [3.921, 2.227, 10.744], [5.131, 8.196, 5.92], [0.584, 9.606, 12.694], [7.151, 5.95, 8.067], [3.136, 3.356, 7.076], [6.764, 8.83, 12.373], [9.757, 3.975, 6.165], [4.225, 3.43, 13.058], [4.71, 3.02, 7.048], [4.545, 9.927, 10.002], [1.766, 4.327, 9.312], [0.182, 9.459, 6.127], [2.316, 7.725, 5.829], [6.136, 0.165, 7.796], [9.752, 8.157, 5.79], [8.655, 4.036, 7.353], [6.038, 0.501, 6.236], [0.141, 7.821, 10.422], [9.465, 2.635, 5.36], [1.671, 4.729, 10.891], [4.958, 1.707, 6.11], [1.26, 6.576, 5.41], [10.224, 6.617, 5.975], [3.663, 6.612, 12.406], [2.801, 1.147, 12.865], [5.4, 2.464, 10.141], [8.548, 2.591, 15.485], [5.891, 5.716, 7.078], [1.317, 1.88, 8.378], [0.708, 3.971, 6.882], [6.012, 10.28, 9.376], [3.168, 2.494, 12.133], [0.189, 0.71, 8.537], [9.818, 6.382, 7.546], [9.053, 9.469, 11.466], [0.458, 9.828, 7.703], [9.933, 0.17, 5.411], [6.38, 1.177, 10.177], [9.016, 1.282, 6.127], [0.284, 5.426, 11.447], [6.062, 6.858, 5.904], [10.475, 0.31, 10.072], [9.345, 1.273, 7.748], [4.539, 5.926, 7.97], [3.575, 7.586, 9.764], [2.402, 7.455, 7.439], [8.312, 7.045, 11.236], [9.585, 5.311, 5.236], [0.291, 9.43, 11.031], [1.819, 3.384, 11.816], [4.741, 8.423, 7.491], [2.835, 5.731, 11.324], [7.713, 8.603, 11.127], [5.104, 2.772, 8.593], [7.341, 1.569, 15.04], [5.697, 9.625, 5.414], [1.774, 3.389, 7.947], [9.345, 4.974, 13.819], [5.662, 4.224, 6.478], [6.048, 3.642, 11.106], [3.788, 7.325, 8.246], [7.055, 9.072, 9.706], [4.508, 4.211, 23.22], [8.008, 9.464, 23.239], [6.258, 1.547, 22.124], [8.008, 0.432, 21.846], [7.371, 0.022, 15.68], [9.353, 5.395, 16.401], [6.26, 8.169, 23.608], [4.509, 2.958, 21.636], [8.012, 8.213, 21.653], [6.15, 7.097, 20.016], [5.959, 2.037, 15.776], [6.256, 5.358, 23.653], [6.255, 0.112, 23.66], [1.194, 1.307, 17.741], [6.224, 1.99, 19.959], [6.336, 5.801, 18.368], [4.48, 8.304, 19.501], [2.9, 0.088, 17.181], [5.847, 9.607, 18.901], [4.508, 0.431, 21.838], [10.473, 2.17, 16.179], [8.172, 2.442, 19.315], [4.508, 9.465, 23.236], [1.008, 0.432, 21.839], [1.008, 4.212, 23.226], [4.392, 2.723, 19.493], [4.51, 8.211, 21.652], [0.228, 8.826, 16.528], [8.007, 4.211, 23.224], [2.825, 3.475, 18.188], [2.758, 0.115, 23.656], [9.873, 6.948, 19.972], [4.397, 1.463, 17.805], [0.233, 1.88, 13.951], [2.76, 6.801, 22.133], [9.755, 2.919, 23.599], [9.777, 3.148, 17.989], [2.722, 9.314, 18.874], [1.028, 2.693, 19.245], [9.56, 5.444, 18.337], [9.761, 8.171, 23.609], [6.058, 0.388, 17.24], [10.267, 9.252, 18.489], [4.64, 9.629, 16.497], [8.009, 5.686, 21.84], [9.757, 1.55, 22.128], [7.818, 0.859, 18.199], [9.76, 6.802, 22.134], [2.76, 5.36, 23.654], [2.776, 6.916, 19.969], [9.851, 1.702, 20.074], [1.041, 7.022, 17.704], [2.718, 1.763, 20.067], [2.759, 2.92, 23.591], [1.004, 2.959, 21.642], [9.759, 0.114, 23.66], [2.758, 1.548, 22.122], [8.008, 2.959, 21.639], [7.048, 7.243, 14.792], [9.758, 5.36, 23.654], [1.01, 5.684, 21.84], [3.122, 5.523, 16.348], [1.009, 8.21, 21.652], [1.044, 8.072, 19.485], [1.008, 9.466, 23.235], [6.259, 6.802, 22.132], [6.257, 2.917, 23.593], [7.764, 5.467, 15.082], [0.905, 4.766, 19.083], [2.617, 1.253, 15.554], [4.51, 5.684, 21.835], [2.758, 8.172, 23.606], [8.004, 6.965, 18.04], [9.976, 7.77, 15.117], [0.823, 5.738, 14.891], [2.789, 5.511, 18.284], [6.149, 5.275, 16.405], [8.368, 9.219, 13.905], [1.426, 0.298, 14.059], [5.129, 5.865, 12.429], [9.073, 2.998, 12.808], [2.04, 9.197, 15.861], [3.788, 8.213, 12.104], [1.203, 3.638, 15.741], [4.573, 7.051, 17.936], [8.069, 8.842, 19.384], [4.78, 4.644, 19.069], [10.302, 0.081, 15.652], [7.807, 4.47, 18.96], [6.767, 4.225, 13.623], [7.584, 1.341, 13.465], [3.745, 3.24, 15.833], [4.711, 7.344, 15.535]]}, "run_times": ["melt and quench of 2 cells with the learned potential PET-MAD, 64 runs (165 atoms): 2,070 to 5,464 s each on 4 vCPUs (AMD EPYC, Intel Xeon).", "r²SCAN relaxation, 128 runs (165 atoms): 116 to 907 s each on 16 vCPUs (AMD EPYC, Intel Xeon).", "HSE06 single point, 4 runs (165 atoms): 551 to 879 s each on 16 vCPUs (AMD EPYC, Intel Xeon)."]}